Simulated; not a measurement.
{"formula": "Ca2Ni7", "space_group": "R-3m", "property": "magnetocrystalline anisotropy and orbital moments", "method": {"name": "r²SCAN with spin–orbit coupling, in the projected form, by second variation, summed by tetrahedra, without the spins' canting", "program": "dft", "known_error": "On 20 ferromagnetic metals in our tests, given their measured structures and orders, it had the measured easy direction for 16 and the anisotropy constant within a factor of two for 10, but another order can reverse its sign. r²SCAN has no unique form for spins that can tilt. On 60 random magnets with small cells, in the DFT code but with smearing, older PAW data and coarser k-meshes, the spin–orbit part in its multicollinear form, which we trust less, differed from the projected form's by a median of 21%, and had the other sign for 6."}, "notes": ["These values belong to the calculated collinear order, which may well not be the real one, and another order would have others.", "The anisotropy field is 2K/M, the magnetic hardness is √(K/μ₀M²), and the bound on the energy product is for a coercivity as large as that field.", "The anisotropy is for 0 K, and includes the dipolar energy. We haven't tested the orbital moments against measurements.", "An element's sites are numbered as they come in the structure.", "The remaining notes are on the crystal's structure and ground state.", "r²SCAN can give a metal moments that are too large, or that the real one lacks, and can choose the wrong order."], "caution": "The crystal's structure or ground state is in some doubt; see the notes after the results.", "structure": {"cell": {"a": 4.935, "c": 35.652}, "sites": [["Ca", "6c", 0, 0, 0.352], ["Ca", "6c", 0, 0, 0.4488], ["Ni", "3a", 0, 0, 0], ["Ni", "6c", 0, 0, 0.1122], ["Ni", "6c", 0, 0, 0.2217], ["Ni", "9d", 0.5, 0, 0.5], ["Ni", "18h", 0.1659, 0.8341, 0.9419]], "relaxed_in": "r²SCAN", "starting_structure": "a calculated one from the Materials Project"}, "values": {"anisotropy_constant_MJ_per_m3": 0.34, "anisotropy_energy_meV_per_magnetic_atom": 0.038, "easy_axis": "c", "direction_is_clear_of_the_k_point_error": true, "anisotropy_field_T": 3.1, "magnetic_hardness_parameter": 2.35, "bound_on_the_energy_product_kJ_per_m3": 15, "spin_magnetisation_T": 0.28, "orbital_moments_μB": {"spins along c": {"Ca2": -0.002, "Ni1": 0.031, "Ni2": 0.041, "Ni3": 0.04, "Ni4": 0.049, "Ni5": 0.034}, "spins along a": {"Ca2": -0.001, "Ni1": 0.032, "Ni2": 0.053, "Ni3": 0.043, "Ni4": 0.04, "Ni5": 0.033}}}, "ground_state": {"method": "r²SCAN", "program": "dft", "energy_above_hull_meV_per_atom": 0, "magnetic_order": "ferromagnetic", "kind_of_order_is_decided_in_this_method": false}, "notes_on_the_results": {"notes": ["Spin–orbit coupling is added to the collinear state by second variation. In r²SCAN the spin moments within atomic spheres are Ca1 −0.06, Ca2 −0.05, Ni1 0.41, Ni2 0.60, Ni3 0.52, Ni4 0.61, Ni5 0.48 μB.", "The easy axis is c. Spins at right angles to it, along a, cost 0.0380 meV per magnetic atom more, so K = 0.341 MJ/m³, to within about 0.045 from the k-points and how they are summed.", "In meV per magnetic atom, the energy along a less that along c is made of +0.041 from spin–orbit coupling in second variation with smearing, −0.003 from removing the smearing and +0.001 from the dipolar fields between the atoms (without a sample's shape). Half the change in each element's spin–orbit energy is Ca +0.000, Ni +0.040. That splits what two elements cause together equally between them, and would add up to the first part if second order were exact.", "Orbital moments are means over a site's atoms, projected on orthogonalised (Löwdin) atomic orbitals, in second variation, and positive where parallel to the atom's spin.", "The dipolar part is summed over the spin density of the run without spin–orbit coupling. It leaves out each atom's field on itself, taking an atom to be all the points that lie nearest to it.", "In its projected form, r²SCAN sees the spin density only along the direction that is being tested, so a tilt of the spins away from that direction has no exchange field. Symmetry lets the spins cant when they lie along some of these directions. The projected form leaves out the energy of that canting, which can exceed the whole anisotropy, and reverse its sign.", "The finest k-mesh has 1,600 points. The directions' energies are summed on it by tetrahedra, which have no smearing but converge more slowly with the k-mesh. The density, the spin and orbital moments and the elements' shares have a Gaussian smearing of 0.1 eV. The PAW data and the cutoff, of 528 eV, are the defaults of the DFT code.", "The remaining notes are on the crystal's structure and ground state.", "The magnetic order is undecided, since the lowest states are too close to rank with confidence."]}, "run_times": {"this_property": ["r²SCAN single point (18 atoms, 200 k-points, spin-polarised): 63 s on 8 vCPUs (Intel Xeon).", "NumPy and SciPy, dipolar sum over the spin density: 15 s on 8 vCPUs (Intel Xeon).", "r²SCAN single point with force-theorem magnetic anisotropy, continued from the converged state, 2 runs (18 atoms, 200 k-points, spin-polarised): 2.5 min and 8.6 min (1,600-point k-mesh for the non-self-consistent bands) on 8 vCPUs (Intel Xeon).", "Together these used 99 vCPU-minutes."]}}